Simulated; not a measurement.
{"formula": "La4Ni3Bi8", "space_group": "P-4m2", "property": "plasma frequency and Fermi velocity", "method": {"name": "r²SCAN+rVV10", "program": "The DFT code and BoltzTraP2 26.3.1", "known_error": "In our tests on 28 metals, its plasma frequencies missed the measured ones by 13% in the median and were mostly too high, most of all in the magnets Fe and FeSn, at 1.7 and 2.6 times the measured."}, "notes": ["BoltzTraP2 interpolated the bands from 6027 irreducible k-points. The sums over the Fermi surface are at 300 K, without spin–orbit coupling. The plasma frequency is Drude's, unscreened. All electrons are taken to have one mean free path λ, which isn't calculated. Correlations that make electrons heavier are left out."], "values": {"plasma_frequency_eV": 3.56, "rms_fermi_velocity_1e5_m_per_s": 4.63, "resistivity_times_mean_free_path_1e-16_ohm_m2": 20.4, "lowest_plasma_frequency_eV": 1.04, "highest_plasma_frequency_eV": 4.29, "resistivity_times_mean_free_path_along_best_axis_1e-16_ohm_m2": 14.1, "resistivity_times_mean_free_path_along_worst_axis_1e-16_ohm_m2": 195}, "structure": {"cell": {"a": 4.553, "c": 19.862}, "sites": [["La", "2g", 0, 0.5, 0.1166], ["La", "2g", 0, 0.5, 0.6138], ["Ni", "1a", 0, 0, 0], ["Ni", "1b", 0.5, 0.5, 0], ["Ni", "1c", 0.5, 0.5, 0.5], ["Bi", "2e", 0, 0, 0.2505], ["Bi", "2f", 0.5, 0.5, 0.2517], ["Bi", "2g", 0, 0.5, 0.437], ["Bi", "2g", 0, 0.5, 0.9336]], "relaxed_in": "r²SCAN+rVV10", "starting_structure": "a calculated one from the Alexandria database"}, "ground_state": {"method": "r²SCAN+rVV10", "program": "dft", "energy_above_hull_meV_per_atom": 18, "magnetic_order": "none"}, "notes_on_the_results": {"notes": ["The plasma frequency is 4.29 eV in the ab plane and 1.04 along c, with a root mean square of 3.56. On their own k-mesh, these sums have 0.62 states per eV and atom at the Fermi level.", "The resistivity times λ is 14.1 × 10⁻¹⁶ Ω m² in the ab plane and 195 along c, with a harmonic mean of 20.4."]}, "run_times": {"this_property": ["r²SCAN+rVV10 single point with band energies, 20 runs (15 atoms, 128 k-points): from 20 s (bands at 30 k-points) to 3.0 min (bands at 1,005 k-points) on 16 vCPUs (AMD EPYC), summing to 36 min.", "BoltzTraP2, band interpolation and Boltzmann transport, 6 runs (15 atoms): from 4 s (10 bands, 30 irreducible k-points) to 37 s (11 bands, 2,205 irreducible k-points) on 4 vCPUs (Intel Xeon), summing to 66 s.", "BoltzTraP2, band interpolation and Boltzmann transport (15 atoms, 11 bands, 6,027 irreducible k-points): 3.4 min on 32 vCPUs (AMD EPYC).", "Together these used 11 vCPU-hours."]}}